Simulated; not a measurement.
{"formula": "NH4BeCl3", "space_group": "P1", "property": "electric field gradients and quadrupole couplings", "method": {"name": "r²SCAN+rVV10", "program": "dft", "known_error": "In our tests on 74 crystals, 83 quadrupole couplings of various elements lay typically 10% from the measured ones, and within 25% four times in five, though small ones can be far off."}, "notes": ["The gradients are for atoms at rest. Vzz is the tensor's principal value of largest size. A coupling is the size of eQVzz/h, for the isotope's tabulated quadrupole moment Q (Stone, IAEA, INDC(NDS)-0833, 2021). A site's number counts its element's sites in the structure's order.", "Our tests had no ²H, and no ¹⁴N in a molecule. Where water or a CH₃, NH₃ or NH₄ group turns, a measured coupling is an average, and can be far smaller.", "The remaining notes are on the crystal's structure and ground state.", "The gap in r²SCAN+rVV10 is typically 20 to 30% too narrow, by our tests."], "caution": "Some of these results are doubtful; see the notes after them.", "values": {"sites": {"N1": {"Vzz_1e21_V_per_m2": -0.69, "asymmetry": 0.99, "isotope": "14N", "quadrupole_coupling_size_MHz": 0.34, "highest_NQR_line_MHz": 0.339}, "N2": {"Vzz_1e21_V_per_m2": -0.33, "asymmetry": 0.54, "isotope": "14N", "quadrupole_coupling_size_MHz": 0.163, "highest_NQR_line_MHz": 0.144}, "N3": {"Vzz_1e21_V_per_m2": -0.67, "asymmetry": 0.55, "isotope": "14N", "quadrupole_coupling_size_MHz": 0.334, "highest_NQR_line_MHz": 0.296}, "N4": {"Vzz_1e21_V_per_m2": -0.36, "asymmetry": 0.93, "isotope": "14N", "quadrupole_coupling_size_MHz": 0.179, "highest_NQR_line_MHz": 0.176}, "H1": {"Vzz_1e21_V_per_m2": 2.97, "asymmetry": 0.01, "isotope": "2H", "quadrupole_coupling_size_MHz": 0.206, "highest_NQR_line_MHz": 0.155}, "H2": {"Vzz_1e21_V_per_m2": 3.18, "asymmetry": 0.01, "isotope": "2H", "quadrupole_coupling_size_MHz": 0.22, "highest_NQR_line_MHz": 0.166}, "H3": {"Vzz_1e21_V_per_m2": 3.23, "asymmetry": 0.01, "isotope": "2H", "quadrupole_coupling_size_MHz": 0.223, "highest_NQR_line_MHz": 0.168}, "H4": {"Vzz_1e21_V_per_m2": 3.05, "asymmetry": 0.0, "isotope": "2H", "quadrupole_coupling_size_MHz": 0.211, "highest_NQR_line_MHz": 0.158}, "H5": {"Vzz_1e21_V_per_m2": 2.88, "asymmetry": 0.0, "isotope": "2H", "quadrupole_coupling_size_MHz": 0.199, "highest_NQR_line_MHz": 0.15}, "H6": {"Vzz_1e21_V_per_m2": 3.03, "asymmetry": 0.01, "isotope": "2H", "quadrupole_coupling_size_MHz": 0.21, "highest_NQR_line_MHz": 0.158}, "H7": {"Vzz_1e21_V_per_m2": 2.79, "asymmetry": 0.01, "isotope": "2H", "quadrupole_coupling_size_MHz": 0.192, "highest_NQR_line_MHz": 0.145}, "H8": {"Vzz_1e21_V_per_m2": 3.12, "asymmetry": 0.01, "isotope": "2H", "quadrupole_coupling_size_MHz": 0.216, "highest_NQR_line_MHz": 0.162}, "H9": {"Vzz_1e21_V_per_m2": 3.02, "asymmetry": 0.01, "isotope": "2H", "quadrupole_coupling_size_MHz": 0.209, "highest_NQR_line_MHz": 0.157}, "H10": {"Vzz_1e21_V_per_m2": 2.87, "asymmetry": 0.0, "isotope": "2H", "quadrupole_coupling_size_MHz": 0.198, "highest_NQR_line_MHz": 0.149}, "H11": {"Vzz_1e21_V_per_m2": 3.04, "asymmetry": 0.01, "isotope": "2H", "quadrupole_coupling_size_MHz": 0.21, "highest_NQR_line_MHz": 0.158}, "H12": {"Vzz_1e21_V_per_m2": 2.93, "asymmetry": 0.01, "isotope": "2H", "quadrupole_coupling_size_MHz": 0.203, "highest_NQR_line_MHz": 0.152}, "H13": {"Vzz_1e21_V_per_m2": 2.82, "asymmetry": 0.02, "isotope": "2H", "quadrupole_coupling_size_MHz": 0.195, "highest_NQR_line_MHz": 0.147}, "H14": {"Vzz_1e21_V_per_m2": 3.07, "asymmetry": 0.01, "isotope": "2H", "quadrupole_coupling_size_MHz": 0.212, "highest_NQR_line_MHz": 0.16}, "H15": {"Vzz_1e21_V_per_m2": 2.98, "asymmetry": 0.01, "isotope": "2H", "quadrupole_coupling_size_MHz": 0.206, "highest_NQR_line_MHz": 0.155}, "H16": {"Vzz_1e21_V_per_m2": 2.82, "asymmetry": 0.01, "isotope": "2H", "quadrupole_coupling_size_MHz": 0.195, "highest_NQR_line_MHz": 0.147}, "Be1": {"Vzz_1e21_V_per_m2": -0.26, "asymmetry": 0.31, "isotope": "9Be", "quadrupole_coupling_size_MHz": 0.336, "highest_NQR_line_MHz": 0.171}, "Be2": {"Vzz_1e21_V_per_m2": -0.25, "asymmetry": 0.55, "isotope": "9Be", "quadrupole_coupling_size_MHz": 0.319, "highest_NQR_line_MHz": 0.167}, "Be3": {"Vzz_1e21_V_per_m2": -0.3, "asymmetry": 0.26, "isotope": "9Be", "quadrupole_coupling_size_MHz": 0.384, "highest_NQR_line_MHz": 0.194}, "Be4": {"Vzz_1e21_V_per_m2": 0.22, "asymmetry": 0.93, "isotope": "9Be", "quadrupole_coupling_size_MHz": 0.276, "highest_NQR_line_MHz": 0.157}, "Cl1": {"Vzz_1e21_V_per_m2": 8.34, "asymmetry": 0.8, "Vzz_axis": "towards a neighbouring Be", "isotope": "35Cl", "quadrupole_coupling_size_MHz": 16.5, "highest_NQR_line_MHz": 9.07}, "Cl2": {"Vzz_1e21_V_per_m2": 9.56, "asymmetry": 0.85, "Vzz_axis": "at 34° to its shortest bond (to Be)", "isotope": "35Cl", "quadrupole_coupling_size_MHz": 18.9, "highest_NQR_line_MHz": 10.5}, "Cl3": {"Vzz_1e21_V_per_m2": 9.86, "asymmetry": 0.23, "Vzz_axis": "towards a neighbouring Be", "isotope": "35Cl", "quadrupole_coupling_size_MHz": 19.5, "highest_NQR_line_MHz": 9.82}, "Cl4": {"Vzz_1e21_V_per_m2": -9.35, "asymmetry": 0.28, "Vzz_axis": "at 88° to its shortest bond (to Be)", "isotope": "35Cl", "quadrupole_coupling_size_MHz": 18.5, "highest_NQR_line_MHz": 9.35}, "Cl5": {"Vzz_1e21_V_per_m2": 8.08, "asymmetry": 0.32, "Vzz_axis": "towards a neighbouring Be", "isotope": "35Cl", "quadrupole_coupling_size_MHz": 16.0, "highest_NQR_line_MHz": 8.11}, "Cl6": {"Vzz_1e21_V_per_m2": 9.11, "asymmetry": 0.12, "Vzz_axis": "towards a neighbouring Be", "isotope": "35Cl", "quadrupole_coupling_size_MHz": 18.0, "highest_NQR_line_MHz": 9.02}, "Cl7": {"Vzz_1e21_V_per_m2": 8.3, "asymmetry": 0.29, "Vzz_axis": "towards a neighbouring Be", "isotope": "35Cl", "quadrupole_coupling_size_MHz": 16.4, "highest_NQR_line_MHz": 8.31}, "Cl8": {"Vzz_1e21_V_per_m2": 9.66, "asymmetry": 0.88, "Vzz_axis": "at 37° to its shortest bond (to Be)", "isotope": "35Cl", "quadrupole_coupling_size_MHz": 19.1, "highest_NQR_line_MHz": 10.7}, "Cl9": {"Vzz_1e21_V_per_m2": -9.47, "asymmetry": 0.26, "Vzz_axis": "at 88° to its shortest bond (to Be)", "isotope": "35Cl", "quadrupole_coupling_size_MHz": 18.7, "highest_NQR_line_MHz": 9.47}, "Cl10": {"Vzz_1e21_V_per_m2": 8.9, "asymmetry": 0.31, "Vzz_axis": "towards a neighbouring Be", "isotope": "35Cl", "quadrupole_coupling_size_MHz": 17.6, "highest_NQR_line_MHz": 8.93}, "Cl11": {"Vzz_1e21_V_per_m2": 9.13, "asymmetry": 0.5, "Vzz_axis": "towards a neighbouring Be", "isotope": "35Cl", "quadrupole_coupling_size_MHz": 18.0, "highest_NQR_line_MHz": 9.38}, "Cl12": {"Vzz_1e21_V_per_m2": 8.79, "asymmetry": 0.52, "Vzz_axis": "towards a neighbouring Be", "isotope": "35Cl", "quadrupole_coupling_size_MHz": 17.4, "highest_NQR_line_MHz": 9.06}}}, "structure": {"cell": {"a": 5.727, "b": 7.334, "c": 11.663, "alpha": 89.32, "beta": 87.02, "gamma": 89.42}, "sites": [["N", "1a", 0, 0, 0], ["N", "1a", -0.1045, 0.4741, 0.4881], ["N", "1a", 0.4567, 0.9618, 0.2712], ["N", "1a", 0.4401, 0.488, 0.7872], ["H", "1a", -0.0155, 0.9306, 0.0771], ["H", "1a", 0.1449, 0.0805, -0.0003], ["H", "1a", 0.3152, 1.0477, 0.2772], ["H", "1a", 0.0294, 0.5664, 0.4847], ["H", "1a", -0.0984, 0.3983, 0.4141], ["H", "1a", 0.4335, 0.8614, 0.3327], ["H", "1a", 0.606, 1.0349, 0.2842], ["H", "1a", 0.4309, 0.5781, 0.7197], ["H", "1a", 0.4695, 0.9043, 0.1913], ["H", "1a", 0.4289, 0.5605, 0.8626], ["H", "1a", 0.3032, 0.3987, 0.7853], ["H", "1a", 0.5954, 0.4159, 0.782], ["H", "1a", 0.852, 0.0789, -0.0095], ["H", "1a", 0.9141, 0.3874, 0.5568], ["H", "1a", 0.7383, 0.5431, 0.4957], ["H", "1a", 1.0174, -0.092, 0.9338], ["Be", "1a", -0.1649, 0.989, 0.7083], ["Be", "1a", 0.2053, 0.6079, 0.135], ["Be", "1a", 0.4928, 0.9796, 0.5655], ["Be", "1a", 0.7065, 0.3555, 0.1399], ["Cl", "1a", 0.4174, 0.7424, 0.0211], ["Cl", "1a", 0.4443, 0.4813, 0.2392], ["Cl", "1a", 0.3714, 0.2032, 0.4956], ["Cl", "1a", 0.4762, 0.9924, 0.7416], ["Cl", "1a", 0.3895, 0.7275, 0.5176], ["Cl", "1a", 0.5265, 0.2141, 0.0275], ["Cl", "1a", 0.8939, 0.2181, 0.2554], ["Cl", "1a", 0.9699, 0.4763, 0.0364], ["Cl", "1a", 0.8522, 0.9734, 0.5324], ["Cl", "1a", 0.9441, 0.2375, 0.7553], ["Cl", "1a", 0.9562, 0.7601, 0.7758], ["Cl", "1a", 0.9987, 0.7536, 0.2432]], "relaxed_in": "r²SCAN+rVV10", "starting_structure": "a calculated one from the Alexandria database"}, "ground_state": {"method": "r²SCAN+rVV10", "program": "dft", "energy_above_hull_meV_per_atom": 13, "magnetic_order": "none"}, "notes_on_the_results": {"notes": ["By Löwdin's projections, Cl2's p orbital along the axis of Vzz holds 1.62 electrons, and the two across it 1.86 each on average; Cl3's p orbital along the axis of Vzz holds 1.73 electrons, and the two across it 1.90 each on average; Cl8's p orbital along the axis of Vzz holds 1.62 electrons, and the two across it 1.86 each on average. These counts move charge from anions to cations, so they compare only between sites with like neighbours, and to about 0.03 electron. In our tests such counts followed large changes of a gradient, but not always those of about 10%.", "Where the asymmetry is near 1, Vzz's sign and axis say little.", "The remaining notes are on the crystal's structure and ground state.", "The crystal's relaxation moved far from the starting structure."]}, "run_times": {"this_property": ["r²SCAN+rVV10 single point with electric field gradients (36 atoms, 96 k-points): 20 s on 16 vCPUs (AMD EPYC).", "r²SCAN+rVV10 single point (36 atoms, 96 k-points): 42 s on 16 vCPUs (Intel Xeon).", "Together these used 17 vCPU-minutes."]}}